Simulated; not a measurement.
{"formula": "MgZn3Se4", "space_group": "I-42m", "property": "surface energy and band edges", "of": {"face": "(0 0 1)", "termination": "half a plane of Zn, with 2 Se at 1.40 Å beneath it as cut"}, "method": {"name": "r²SCAN on a slab, with HSE06 for the band edges that are marked so", "program": "dft", "known_error": "In our tests on ten faces, ionisation energies were on average 0.4 eV off in HSE06 and 0.8 in r²SCAN, and up to 1.1 and 1.7 too low (MgO), and seven faces' affinities 0.3 and 0.4 eV off on average, and up to 0.9 and 1.2; the surface energy is untested."}, "notes": ["The cut leaves half of one plane on each side, and a face that ends in a whole plane can have very different values.", "The cut breaks 12.1 Zn–Se (2.46 Å) bonds per nm², for the two new faces together.", "The slab is bare and stoichiometric. A learned potential (PET-OMat) chose its cut and starting positions, from which r²SCAN relaxed it, with its middle held. A reconstruction may have been missed.", "The remaining notes are on the crystal's structure and ground state.", "The gap in r²SCAN is typically 20 to 30% too narrow, by our tests."], "caution": "Some of these results are doubtful; see the notes after them.", "structure": {"cell": {"a": 5.739, "c": 11.464}, "sites": [["Mg", "2a", 0, 0, 0], ["Zn", "2b", 0, 0, 0.5], ["Zn", "4d", 0, 0.5, 0.25], ["Se", "8i", 0.2422, 0.2422, 0.3718]], "relaxed_in": "r²SCAN", "starting_structure": "a calculated one from the Alexandria database", "slab": {"atoms": 32, "thickness_A": 22.9, "surface_cell": {"a": 5.74, "b": 5.74, "gamma": 90.0}}}, "values": {"surface_energy_J_per_m2": 0.57, "ionisation_energy_eV": 5.88, "electron_affinity_eV": 3.69, "ionisation_energy_hse06_eV": 6.19, "electron_affinity_hse06_eV": 3.51, "gap_at_face_eV": 2.18, "tensile_surface_stress_averaged_over_directions_N_per_m": -0.3, "outer_atoms_move_out_from_slab_middle_A": {"Zn": -1.2}}, "ground_state": {"method": "r²SCAN", "program": "dft", "energy_above_hull_meV_per_atom": 11, "magnetic_order": "none"}, "notes_on_the_results": {"notes": ["Relaxing moves Zn atoms by up to 1.2 Å, so the values are of a face that has rearranged, and may no longer end as it was cut."]}, "run_times": {"this_property": ["The learned potential PET-OMat, first guess at the structure, which DFT may not use (8 atoms): 7 s on 4 vCPUs (Intel Xeon).", "The learned potential PET-OMat, screening and relaxations of candidate slabs, 3 runs (at most 128 atoms): from 31 s (1 face) to 3.0 min (13 faces) on 16 vCPUs, summing to 4.1 min.", "r²SCAN relaxation in a fixed cell (48 atoms, 3 k-points, cell with vacuum, 4 steps): 4 s on one H100 GPU.", "r²SCAN relaxation in a fixed cell, 5 runs (cell with vacuum): from 9 s (24 atoms, 9 k-points, 3 steps) to 57 s (72 atoms, 3 k-points, 5 steps) on 16 vCPUs, summing to 2.8 min.", "r²SCAN single point, 4 runs (cell with vacuum): from 20 s (40 atoms, 9 k-points) to 80 s (48 atoms, 8 k-points) on 16 vCPUs (AMD EPYC), summing to 3.4 min.", "r²SCAN single point, 9 runs: from 5 s (8 atoms, 54 k-points) to 74 s (48 atoms, 3 k-points, cell with vacuum) on 4 vCPUs, summing to 4.9 min.", "r²SCAN single point with band energies, 3 runs (cell with vacuum): from 39 s (32 atoms, 16 k-points, bands at 28 k-points) to 3.3 min (72 atoms, 8 k-points, bands at 18 k-points) on 16 vCPUs (AMD EPYC), summing to 4.6 min.", "r²SCAN single point with band energies (8 atoms, 75 k-points, bands at 1 k-point): 7 s on 4 vCPUs (AMD EPYC).", "HSE06 single point with band energies (8 atoms, 75 k-points, bands at 1 k-point): 21 s on 16 vCPUs (AMD EPYC).", "HSE06 single point, 3 runs (cell with vacuum): from 3.8 min (24 atoms, 9 k-points) to 2.0 h (48 atoms, 3 k-points) on 16 vCPUs (AMD EPYC), summing to 2.1 h.", "Together these used 38 vCPU-hours and 4 s of an H100.", "These runs were for 3 cuts of its faces together."]}}